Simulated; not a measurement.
{"title": "Diffusion of Zn through Ni₂Al₃, by Al vacancies", "series": ["Guests in Ni₂Al₃, on the Al site", "Zn in intermetallic compounds, on a host atom's site"], "method": "Plane-wave PAW DFT in our DFT code, in a neutral periodic cell of the ideal crystal, of fixed size, at 0 K, with no zero-point energy or spin–orbit coupling. The learned potential PET-MAD-S 1.6 proposed starting structures, and gives none of the values. r²SCAN relaxed them with quicker settings: a 2×2×2 k-mesh, a smearing of 0.2 eV, coarser grids, larger cores for a host's late metals, and plane waves that fade out around 390 eV. r²SCAN's energies are single points at those structures, on a 6×6×6 mesh (interpolated from a coarser one) with that cutoff at 510 eV and a search for lower electronic and magnetic states, and are extrapolated from a smearing of 0.1 eV to none. PBEsol, RPBE and optB86b-vdW gave single points on the coarse mesh, with spin only where r²SCAN has moments and with those structures stretched to each one's own lattice, and take r²SCAN's correction for the mesh.", "search": "The potential found 25 forms and tried 73 paths between them. r²SCAN then made 19 relaxations, screened the saddles that could matter by single points, and made 12 climbing-image elastic bands, from bent starts. No saddle's vibrations were calculated. The search allows one vacancy, within 5.2 Å of the guest, and at most one host atom on a wrong site, so it leaves out clusters of vacancies. This is diffusion through the perfect lattice, while in a real film grain boundaries are often much faster.", "definitions": "The migration barrier is the highest saddle of the lowest path found on which the guest can travel without end, over the defect's lowest form. The pair has to travel as a whole, so the vacancy must also get round the guest, or leave it and come back. A binding energy is positive where the two attract. The activation energies are the highest saddle over the lone guest on its site, with and without the cost of making the vacancy, and hold at low temperature while few guests are paired. But where a vacancy costs less than the binding energy, most guests on these sites are paired in equilibrium, so the one with equilibrium vacancies counts from the pair, and equals the migration barrier. Clusters aren't allowed for. A guest that prefers another sort of site has to pay that difference too. A removed host atom goes to a reservoir at either of two limits. Each is where the host meets that pure element (face-centred cubic Ni; face-centred cubic Al) or, if that comes first, where the other element's vacancies cost nothing. Each method has its own limits, which are named as in r²SCAN. These are outer bounds, which ignore antisites, the host's other compounds and any that the guest would form. A relaxation volume is by how much the defect would swell the crystal at a fixed shape (which the bulk modulus also assumes), and directions are on the conventional cell's three axes.", "known_errors": "Against measurements, the main method's activation energies with equilibrium vacancies, taken at a pure element's chemical potential or midway between the two and not at these records' narrower limits, were 51% off on average (2.25 eV, and at worst 101% too high, for Mo in MoSi₂) for 10 cases in TiC, ZrC, NbC, NiAl, MoSi₂, TiSi₂, CoSi₂ and TiN, and 9 were too high. That misses our mark for the values. The other functionals erred alike. The cell's size and the search's limits explain a part. The rest, which wasn't tested, is probably that real samples are off stoichiometry, and diffuse by clusters of defects or along boundaries. So diffusion in a real film may be many decades faster. The barrier wasn't checked apart from the other terms. In tests, a final mesh 1.6 times as dense moved 9 barriers by 0.01 eV on average (0.4% of their size, and 0.03 eV at most), and 21 vacancies' formation energies by 0.03 eV on average (1.4% of their size, and 0.13 eV at most). Cells of twice the size moved 14 barriers by 0.09 eV on average (3.0% of their size, and 0.39 eV at most), and 12 vacancies' formation energies by 0.07 eV on average (2.3% of their size, and 0.29 eV at most). VASP in our DFT code's place moved 7 barriers by 0.01 eV on average (0.3% of their size, and 0.02 eV at most), and 4 vacancies' formation energies by 0.01 eV on average (0.3% of their size, and 0.02 eV at most). The search can miss a lower path or form. Of 53 routes that a test searched again, twice as hard and with other potentials, 4 ended with a saddle or a resting form over 0.1 eV lower, and 2 with one that much higher, by up to 23% of the barrier. Binding energies are less sure in proportion. The denser mesh moved 7 of them by 0.03 eV on average (9% of their size, and 0.06 eV at most), and the larger cells moved 10 by 0.04 eV (10%, and 0.14 eV at most).", "doubts": ["Some of these results are doubtful; see the notes after them."], "host": {"name": "Ni₂Al₃", "structure": "Ni₂Al₃ type", "space_group": "P-3m1 (164)", "r²SCAN lattice constants, Å": [4.005, 4.005, 4.869], "r²SCAN bulk modulus, GPa": 145, "supercell": "90 sites, at least 11.96 Å from their images", "formation energy, eV per atom": {"r²SCAN": -0.64, "PBEsol": -0.62, "RPBE": -0.6, "optB86b-vdW": -0.62}, "r²SCAN mean Bader charges, e": {"Ni": -2.75, "Al": 1.83}, "r²SCAN chemical potentials, in eV from the pure elements'": {"Ni-rich": {"Ni": 0.0, "Al": -1.06}, "Al-rich": {"Ni": -1.6, "Al": 0.0}}}, "values": {"migration barrier, eV": {"r²SCAN": 0.78, "PBEsol": 0.63, "RPBE": 0.67, "optB86b-vdW": 0.63}, "vacancy's formation energy, eV": {"against pure Al": {"r²SCAN": 3.22, "PBEsol": 3.15, "RPBE": 2.77, "optB86b-vdW": 2.96}, "Ni-rich": {"r²SCAN": 2.15, "PBEsol": 2.12, "RPBE": 1.78, "optB86b-vdW": 1.93}, "Al-rich": {"r²SCAN": 3.22, "PBEsol": 3.15, "RPBE": 2.77, "optB86b-vdW": 2.96}}, "activation energy with equilibrium vacancies, eV": {"Ni-rich": {"r²SCAN": 2.95, "PBEsol": 2.74, "RPBE": 2.45, "optB86b-vdW": 2.55}, "Al-rich": {"r²SCAN": 4.01, "PBEsol": 3.78, "RPBE": 3.44, "optB86b-vdW": 3.58}}, "binding energy of the lowest pair, eV": {"r²SCAN": -0.01, "PBEsol": 0.0, "RPBE": 0.01, "optB86b-vdW": 0.0}, "activation energy at a fixed concentration of vacancies, eV": {"r²SCAN": 0.8, "PBEsol": 0.63, "RPBE": 0.67, "optB86b-vdW": 0.62}, "the path's highest hop that moves the guest": {"in which": "the guest moves 2.55 Å", "its top over the lowest pair, eV": {"r²SCAN": 0.63, "PBEsol": 0.55, "RPBE": 0.51, "optB86b-vdW": 0.51}}, "directions": "That barrier is for travel within the (0 0 1) plane or any equivalent. A vacancy that goes further than 5.2 Å from the guest wasn't tried, and might open more directions at that barrier.", "migration barrier in all three dimensions (an upper bound), eV": {"r²SCAN": 1.1, "PBEsol": 1.0, "RPBE": 1.0, "optB86b-vdW": 0.97}, "agreement": "r²SCAN, PBEsol, RPBE and optB86b-vdW put the migration barrier from 0.63 to 0.78 eV, a spread of 19% of r²SCAN's value."}, "rates": {"about": "Each is log₁₀ of a rate in s⁻¹, as ν exp(−E/kT) with that functional's energy. ν is 4.5 THz, the frequency in a sine-shaped well of the limiting hop's r²SCAN height, length and mass. That leaves out the entropy and the number of equivalent hops, which can add two or more decades, and an error of 0.1 eV is 0.75 decades at 400 °C.", "one pair's passages over the highest saddle": {"100 °C": {"r²SCAN": 2.1, "PBEsol": 4.1, "RPBE": 3.6, "optB86b-vdW": 4.2}, "400 °C": {"r²SCAN": 6.8, "PBEsol": 7.9, "RPBE": 7.6, "optB86b-vdW": 8.0}, "800 °C": {"r²SCAN": 9.0, "PBEsol": 9.7, "RPBE": 9.5, "optB86b-vdW": 9.7}}}, "the lowest form, in r²SCAN": {"form": "The guest is on a site of Al, 0.02 Å from its centre. Empty site: Al (3.9 Å from the guest).", "guest's nearest atoms' distances, Å": {"Ni": [2.46, 2.47, 2.56, 2.56, 2.56], "Al": [2.66, 2.66, 2.66, 2.86, 2.86, 2.87]}, "guest's Bader charge, e": -0.05, "guest's Bader volume, Å³": 14.9, "guest's moment, μB": 0.0, "relaxation volume, Å³": -5.3, "atoms around the guest (x y z from it, Å)": "Ni -0.01 0.00 -2.46; Ni 0.03 -0.02 2.47; Ni 0.00 -2.34 -1.04; Ni 2.02 1.17 -1.04; Ni -2.03 1.17 -1.03; Al -1.95 1.13 1.42; Al 0.03 -2.25 1.42; Al 1.97 1.10 1.42; Al -1.99 -1.14 -1.71; Al -0.01 2.30 -1.71; Al 1.99 -1.15 -1.72"}, "the highest saddle, in r²SCAN": {"on a hop in which": "an atom of Al moves 2.48 Å", "that atom's nearest atoms' distances, Å": {"Ni": [2.24, 2.24]}, "guest's nearest atoms' distances, Å": {"Ni": [2.46, 2.49, 2.52, 2.6, 2.62], "Al": [2.68, 2.69, 2.82, 2.88, 2.95, 3.04]}, "guest's Bader charge, e": 0.05, "guest's Bader volume, Å³": 15.2, "guest's moment, μB": 0.0, "relaxation volume, Å³": -2.3, "atoms around the guest (x y z from it, Å)": "Ni 0.12 -0.04 2.46; Ni 0.09 -0.04 -2.49; Ni -1.93 1.06 -1.21; Ni 0.09 -2.38 -1.06; Ni 2.11 1.13 -1.06; Al 0.10 -2.29 1.38; Al 2.04 1.09 1.38; Al 0.07 2.27 -1.68; Al -1.90 -1.22 -1.78; Al 2.08 -1.19 -1.72; Al -1.90 2.28 0.66"}, "path": {"about": "Energies here are r²SCAN's with the quicker settings, over form A, which is the lowest with the final ones. These hops can be repeated without end, and each round advances the guest by 2.0 Å along [1 0 0] on average.", "forms": {"A": {"energy, eV": 0.0, "form": "The guest is on a site of Al, 0.02 Å from its centre. Empty site: Al (3.9 Å from the guest)."}, "B": {"energy, eV": 0.03, "form": "The guest is on a site of Al, 0.02 Å from its centre. Empty site: Al (4.8 Å from the guest)."}, "C": {"energy, eV": 0.05, "form": "The guest is on a site of Al, 0.04 Å from its centre. Empty site: Al (4.0 Å from the guest)."}, "D": {"energy, eV": 0.04, "form": "The guest is on a site of Al, 0.09 Å from its centre. Empty site: Al (2.6 Å from the guest)."}}, "hops": [{"from": "B", "to": "C", "in which": "an atom of Al moves 2.43 Å", "top, eV": 0.72}, {"from": "C", "to": "D", "in which": "an atom of Al moves 2.48 Å", "top, eV": 0.74}, {"from": "D", "to": "D", "in which": "the guest moves 2.55 Å", "top, eV": 0.59}, {"from": "D", "to": "C", "in which": "an atom of Al moves 2.48 Å", "top, eV": 0.74}, {"from": "C", "to": "B", "in which": "an atom of Al moves 2.43 Å", "top, eV": 0.72}]}, "notes_on_the_results": {"doubts": ["A host atom's hop limits the path, and atoms can take wrong sites well under its top. Cycles with two host atoms on wrong sites weren't tried, so the barrier is an upper bound."]}, "run_times": ["r²SCAN relaxation of the perfect supercell, in our DFT code (90 atoms): 26 s on 16 vCPUs (AMD EPYC).", "r²SCAN single points at the full cutoff, on the fine mesh with a search for lower electronic states, and on the coarse mesh, in our DFT code, 11 runs (89 to 90 atoms): 24 to 34 s each on one H100.", "single points in PBEsol, RPBE, optB86b-vdW, in our DFT code, 4 runs (89 to 90 atoms): 9 to 34 s each on one H100.", "relaxations of a reference crystal or molecule in each functional, in our DFT code, 8 runs (1 to 5 atoms): 6 to 34 s each on 8 vCPUs (AMD EPYC, Intel Xeon).", "a search for forms and paths with the learned potential PET-MAD-S 1.6, which only proposes structures (89 atoms): 706 s on 8 vCPUs (Intel Xeon).", "a stretch of the search for the lowest path, which is many r²SCAN relaxations and elastic bands, in our DFT code (89 atoms): 124 s on one H100.", "a search for single sites' forms with the learned potential PET-MAD-S 1.6, which only proposes structures, 2 runs (89 to 90 atoms): 95 to 449 s each on 4 vCPUs (AMD EPYC).", "r²SCAN relaxations of one site, in our DFT code, 2 runs (89 to 90 atoms): 68 to 208 s each on 8 vCPUs (AMD EPYC, AMD EPYC 9755)."]}